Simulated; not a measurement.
{"formula": "BaGa2O4", "space_group": "Ama2", "property": "electric field gradients and quadrupole couplings", "method": {"name": "r²SCAN", "program": "dft", "known_error": "In our tests on 74 crystals, 83 quadrupole couplings of various elements lay typically 10% from the measured ones, and within 25% four times in five, though small ones can be far off."}, "notes": ["The gradients are for atoms at rest. Vzz is the tensor's principal value of largest size. A coupling is the size of eQVzz/h, for the isotope's tabulated quadrupole moment Q (Stone, IAEA, INDC(NDS)-0833, 2021). A site's number counts its element's sites in the structure's order.", "The remaining notes are on the crystal's structure and ground state.", "The gap in r²SCAN is typically 20 to 30% too narrow, by our tests."], "structure": {"cell": {"a": 8.887, "b": 9.323, "c": 5.334}, "sites": [["Ba", "4b", 0.25, 0.0035, 0], ["Ga", "8c", 0.053, 0.3276, 0.0229], ["O", "4a", 0, 0, 0.6642], ["O", "4b", 0.25, 0.3007, 0.1188], ["O", "8c", 0.0398, 0.3248, 0.6795]], "relaxed_in": "r²SCAN", "starting_structure": "a calculated one from the Open Quantum Materials Database"}, "values": {"sites": {"Ba": {"Vzz_1e21_V_per_m2": 13.8, "asymmetry": 0.13, "isotope": "137Ba", "quadrupole_coupling_size_MHz": 78.9, "highest_NQR_line_MHz": 39.6}, "Ga": {"Vzz_1e21_V_per_m2": 1.98, "asymmetry": 0.42, "Vzz_axis": "at 21° to its shortest bond (to O)", "isotope": "69Ga", "quadrupole_coupling_size_MHz": 8.18, "highest_NQR_line_MHz": 4.21}, "O1": {"Vzz_1e21_V_per_m2": 7.34, "asymmetry": 0.42, "isotope": "17O", "quadrupole_coupling_size_MHz": 4.54, "highest_NQR_line_MHz": 1.32}, "O2": {"Vzz_1e21_V_per_m2": 7.54, "asymmetry": 0.29, "isotope": "17O", "quadrupole_coupling_size_MHz": 4.67, "highest_NQR_line_MHz": 1.38}, "O3": {"Vzz_1e21_V_per_m2": 7.36, "asymmetry": 0.68, "isotope": "17O", "quadrupole_coupling_size_MHz": 4.56, "highest_NQR_line_MHz": 1.27}}}, "ground_state": {"method": "r²SCAN", "program": "dft", "energy_above_hull_meV_per_atom": 11, "magnetic_order": "none"}, "notes_on_the_results": {"notes": ["By Löwdin's projections, Ga's p orbital along the axis of Vzz holds 0.43 electrons, and the two across it 0.44 each on average. These counts move charge from anions to cations, so they compare only between sites with like neighbours, and to about 0.03 electron. In our tests an imbalance of under 0.2 electron followed the gradient poorly.", "The remaining notes are on the crystal's structure and ground state.", "The crystal lies 11 meV per atom above another structure of this formula, one built by analogy with a form of BaFe₂O₄, in space group Cmc2_1."]}, "run_times": {"this_property": ["r²SCAN single point with electric field gradients (14 atoms, 180 k-points): 18 s on 4 vCPUs (AMD EPYC).", "r²SCAN single point (14 atoms, 180 k-points): 25 s on 4 vCPUs (AMD EPYC).", "Together these used 2.9 vCPU-minutes."]}}